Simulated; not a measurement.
{"formula": "KAu4In2", "space_group": "I4/mcm", "property": "Seebeck coefficient against doping and temperature", "of": {"carriers": "holes"}, "method": {"name": "Boltzmann equation at a constant relaxation time, on HSE06's bands with spin–orbit coupling, as our own script fitted them to its levels and r²SCAN's", "program": "The DFT code and BoltzTraP2 26.3.1", "known_error": "In our tests on five undoped semimetals at 300 K, it had the wrong sign in two, and missed the measured coefficients by 8 to 79 μV/K, while it gave another, Fe₂VAl, a false gap of about 1 eV. In later tests with the DFT code on ScAs and WSi₂, whose bands overlap by over 1 eV, it had the right signs, and missed their small coefficients by up to 7 μV/K. Our only test on a doped crystal whose bands overlap by over 0.1 eV in r²SCAN was Cu₃SbSe₄, which is really a semiconductor, and there it missed measured coefficients by up to 370 μV/K."}, "notes": ["Each mass is that of one parabolic band with as many holes and the same conductivity or Seebeck coefficient. Those are of the holes alone, and count the undoped crystal's own among them.", "The values without an axis are for grains of all orientations side by side.", "While one sign of carrier conducts, the coefficient depends on how the relaxation time changes with energy, and not on its length. The second set of values has scattering in proportion to the density of states, which in doped crystals missed measurements by more, nearly always falling short, and sometimes had the wrong sign. Among undoped semimetals it had the measured sign in CoSi, NbP, NbAs, TaAs and ScAs, but on r²SCAN's bands not in Fe₂VAl.", "Doping only moves the Fermi level in the static crystal's bands, which is crude at 10²¹ per cm³. Phonon drag and polarons are left out, and whether the crystal can be so doped or so heated isn't calculated."], "caution": "Some of these results are doubtful; see the notes after them.", "values": {"seebeck_coefficient_microvolt_per_K": null}, "structure": {"cell": {"a": 8.735, "c": 8.426}, "sites": [["K", "4a", 0, 0, 0.25], ["Au", "16l", 0.1512, 0.6512, 0.1651], ["In", "8h", 0.3553, 0.8553, 0]], "relaxed_in": "r²SCAN", "starting_structure": "a measured one from the Crystallography Open Database"}, "ground_state": {"method": "r²SCAN", "program": "dft", "energy_above_hull_meV_per_atom": 0, "magnetic_order": "none"}, "notes_on_the_results": {"notes": ["The interpolation misses further points by about 43 meV and puts a band edge 43 meV beyond every calculated level, which is more than our check allows. So the figures are only a guide, and aren't counted as this crystal's values.", "The bands are r²SCAN's, corrected by a fit to HSE06's own levels at 59 k-points. Near the edges the fit misses a point that is left out of it by about 23 meV, on average.", "The bands have an overlap of 1.32 eV, against an overlap of 1.10 eV in r²SCAN with spin–orbit coupling. A narrow gap or an overlap can change much with the method, and these results with it. HSE06 was made self-consistent on a thin k-mesh, which can widen a narrow gap by about 0.05 eV.", "Within 0.3 eV of their top, the valence bands have maxima at a point near k = (0.18, 0.18, 0.77) (8 valleys) and at a point near k = (0.68, 0.02, 0) (4 valleys, 0.23 eV lower). Here k is in the reciprocal axes of the conventional cell. Valleys with a barrier of under 15 meV between them count as one.", "BoltzTraP2 interpolated the bands from 622 k-points that symmetry leaves distinct, and misses further points in and around the overlap by about 43 meV.", "If the real crystal has a gap, even HSE06 may leave it too narrow or closed, since the structure was relaxed without one, which can move the bonds that set it.", "The undoped crystal's own electrons and holes change the coefficient by 10 μV/K or more up to 10²¹ per cm³ at 300 K, up to 10²¹ at 600 K and up to 10²¹ at 900 K, and the second set's often at heavier doping and lower temperature too. Those values, of which some even have their sign reversed, hang on the overlap, and on giving electrons and holes the same relaxation time.", "The undoped values hang on the overlap, and the coefficient above all on the assumption that electrons and holes have the same relaxation time. At 300 K the two sets disagree even in its sign, so the bands alone don't settle it.", "No doping that was calculated gives the coefficient the carriers' own sign, so they have no power factor."]}, "run_times": {"this_property": ["r²SCAN+SOC single point with band energies, 14 runs (14 atoms, 192 k-points): from 21 s (bands at 5 k-points) to 94 s (bands at 64 k-points) on 16 vCPUs (Intel Xeon), summing to 12 min.", "Gaussian-process model of a hybrid's correction to the bands, 5 runs: 2 s each on 4 vCPUs, summing to 10 s.", "HSE06+SOC single point with band energies, 9 runs (14 atoms, 16 k-points, bands at 6 k-points, light settings): 84 s to 2.4 min each on 32 vCPUs (Intel Xeon), summing to 16 min.", "BoltzTraP2, band interpolation and Boltzmann transport (14 atoms, 12 bands, 622 irreducible k-points): 10 s on 4 vCPUs (AMD EPYC).", "BoltzTraP2, band interpolation and search for valleys (14 atoms, 12 bands, 622 irreducible k-points): 7 s on 4 vCPUs (AMD EPYC).", "Together these used 12 vCPU-hours."]}}